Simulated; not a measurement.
{"formula": "SrNb2Ir2", "space_group": "I4/mmm", "property": "optical response and colour of a metal", "method": {"name": "r²SCAN", "program": "dft", "known_error": "In our tests on 21 metals, its reflectance near 633 nm missed the measured one by 4 percentage points in the median, but by 19 to 28 in copper, TiN and AuAl₂, and in an earlier test by 38 in VN."}, "notes": ["The spectrum is that of independent particles, without local fields or spin–orbit coupling. The free electrons' damping isn't calculated, but taken as 0.1 eV. The transitions between bands are smeared by 0.1 eV, and their lifetimes, which would smooth peaks and dips, are left out.", "A reflectance is a flat surface's at normal incidence, and the colour is that of its mirror reflection in daylight. They and ε are means over polarisations. The film is free-standing and has that mean ε, and the sunlight is AM1.5G. The sphere is far smaller than the wavelength, and a value for a range is a mean over photon energy. The dip is the lowest clear local minimum from 390 to 750 nm, and its place is only rough.", "The lowest plasmon is taken as the first energy at which ε₁ rises through zero with an ε₂ under 2, or under 5 if that zero is sharp. The strongest peak of energy loss can lie far higher. Over 8 eV ε₁ often grazes zero, so the plasmon can be many eV wide, and another zero could have counted. Its energy hasn't been tested against measurement."], "structure": {"cell": {"a": 4.498, "c": 10.524}, "sites": [["Sr", "2a", 0, 0, 0], ["Nb", "4d", 0, 0.5, 0.25], ["Ir", "4e", 0, 0, 0.3719]], "relaxed_in": "r²SCAN", "starting_structure": "a calculated one from the Alexandria database"}, "values": {"unscreened_plasma_energy_of_free_electrons_eV": 3.63, "least_unscreened_plasma_energy_over_polarisations_eV": 2.98, "polarisation_of_plasmon_and_onset": "across c", "lowest_plasmon_eV": 13.82, "interband_onset_eV": null, "reflectance_percent": {"450 nm": 48, "550 nm": 43, "633 nm": 43, "650 nm": 43}, "permittivity_at_633_nm": {"ε1": 6.3, "ε2": 14}, "dip_in_reflectance": {"wavelength_nm": 570, "reflectance_percent": 42}, "interband_ε2": {"0.5 eV": 32, "0.75 eV": 41, "1 eV": 31, "1.25 eV": 18, "1.5 eV": 16, "2 eV": 14, "3 eV": 11, "5 eV": 13}, "colour_CIELAB": {"L*": 72, "a*": 1, "b*": -4, "C*": 4}, "sunlight_absorbed_by_an_opaque_piece_percent": 50, "daylight_through_a_10_nm_film_percent": 29, "width_of_hyperbolic_range_eV": 0.0, "absorption_of_a_small_sphere_in_water_um2_per_um3": {"400 to 700 nm": 13, "700 to 1350 nm": 7.2}, "mean_interband_ε2_from_800_to_2500_nm": 28}, "ground_state": {"method": "r²SCAN", "program": "dft", "energy_above_hull_meV_per_atom": 0, "magnetic_order": "none"}, "notes_on_the_results": {"notes": ["The free electrons' plasma energy is 3.63 eV (3.9 across c and 3.0 along c). The plasmon is given for light polarised across c, where the crystal conducts best. That polarisation's ε₁ first rises through zero at 1.40 eV, but with an ε₂ of 14 that is too damped to count as a plasmon. The lowest zero that is sharp, or has little loss, is the plasmon at 13.82 eV.", "Up to 8 eV, the mean ε₂ of the transitions between bands has local peaks of 41 at 0.8 eV and 17 at 4.1 eV. For light polarised across c, the ε₂ of the transitions between bands is already over 1 at 0.3 eV, the lowest energy that is looked at, so no onset is given. A clear window, in which it stays under 1 just above the plasmon, is looked for only where the plasmon lies under 5 eV.", "At 633 nm, depending on the polarisation, it reflects 40% across c and 48% along c, a contrast of 8 points.", "Between 0.5 and 5 eV, a small sphere of it in water absorbs with its most prominent peak at 3.08 eV, where its cross-section for each volume is 24 μm² per μm³ and ε is −0.84 + 9.1i for the polarisation that absorbs most. By 5 eV that cross-section has risen further, to 40. The sphere's plasmon needs ε₁ near −3.5 and a small ε₂.", "From 0.42 eV to 1.39 eV, ε₁ is negative for one polarisation and positive for another, and that is the widest of several such stretches. But to count as hyperbolic it has to be larger in size than ε₂ in both, and no such range is 0.05 eV wide. Within that stretch it comes nearest at 0.51 eV, where ε is −15 + 43i across c and 13 + 39i along c."]}, "run_times": {"this_property": ["r²SCAN single point with independent-particle optics (5 atoms, 576 k-points, 92 bands, k·p interpolation between the k-points): 56 s on 4 vCPUs (AMD EPYC)."]}}